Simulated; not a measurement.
{"formula": "VCoRh", "space_group": "Cm", "property": "orbital make-up of the electronic states", "method": {"name": "r²SCAN, with Löwdin's projections of the states", "program": "our DFT code", "known_error": "In our tests on 61 crystals, our DFT code and VASP agreed within 0.05 eV on a centre and 1 point on a share nine times in ten, but another choice of orbitals often changes a share by 10 to 60% of itself, and typically moves a centre by 0.1 eV, or by 0.3 for an early metal's d and 0.7 for a metal's p."}, "notes": ["Our DFT code projects the states on free atoms' orbitals, made orthogonal by Löwdin's method, and our own script averages over energy, so counts and shares are approximate.", "A shell's centre is the mean energy of the middle 80% of its filled states, over all its element's atoms, and its marks are the means around their 10% and 90% points. Its count includes its share of the bonds, so a formally empty shell has one too.", "Energies are from the Fermi level, and states are counted down to −12 eV, or −17 for V 3d. A shell may have gaps between its marks, so its centre is a mean and needn't be a level. Weight in a distant band can pull a mark far out, and the centre too.", "Densities of states are of both spins, and are converged to about 5%, except beside narrow peaks and in dips. Those at the Fermi level are averaged over about 0.1 eV, so beside a steep edge they take in its tail.", "The rest of the states lies in shells that aren't named, such as most elements' outer s, or in no orbital, as between the atoms. Most metals' empty p shells aren't projected on, so their neighbours' counts and shares take in part of that weight.", "The remaining notes are on the crystal's structure and ground state.", "r²SCAN puts the magnetic metals Cr, Fe and Co too low in energy beside many of their compounds, so one that has been made can seem unstable, most of all where that element is among its competing phases.", "r²SCAN can give a metal moments that are too large, or that the real one lacks, and can choose the wrong order."], "structure": {"cell": {"a": 8.032, "b": 3.766, "c": 5.168, "beta": 105.33}, "sites": [["V", "2a", 0, 0, 0], ["V", "2a", 0.3051, 0, 0.6104], ["Co", "2a", 0.3261, 0, 0.1332], ["Co", "2a", 0.6472, 0, 0.2934], ["Rh", "2a", 0.6597, 0, 0.8076], ["Rh", "2a", 0.9753, 0, 0.4755]], "relaxed_in": "r²SCAN", "starting_structure": "a calculated one from the Alexandria database"}, "values": {"filled_shells": {"V 3d": {"electrons_per_atom": 3.8, "centre_eV": -2.44, "lower_mark_eV": -4.9, "upper_mark_eV": -0.5}, "Co 3d": {"electrons_per_atom": 7.7, "centre_eV": -2.57, "lower_mark_eV": -4.6, "upper_mark_eV": -0.8}, "Rh 4d": {"electrons_per_atom": 8.3, "centre_eV": -3.43, "lower_mark_eV": -5.2, "upper_mark_eV": -1.2}}, "states_at_the_fermi_level_per_eV_per_atom": 0.67, "mean_states_per_eV_per_atom_in_ranges_from_the_fermi_level": {"−1.5 to 0 eV": 1.04, "−0.3 to 0 eV": 0.66, "0 to 0.3 eV": 0.82, "0 to 1.5 eV": 1.39}, "shares_at_the_fermi_level_percent": {"V 3d": 43, "Co 3d": 29, "Rh 4d": 17, "the rest": 10}, "states_at_the_fermi_level_per_eV_per_atom_of_its_element": {"V 3d": 0.88, "Co 3d": 0.59, "Rh 4d": 0.34}}, "ground_state": {"method": "r²SCAN", "program": "our DFT code", "energy_above_hull_meV_per_atom": 64, "magnetic_order": "ferrimagnetic"}, "notes_on_the_results": {"notes": ["Within 1.5 eV of the Fermi level the density of states, per eV and atom and averaged over about 0.1 eV, is highest (1.97) at +1.35 eV. Within 1.5 eV of the Fermi level it is lowest (0.66) at −0.10 eV."]}, "run_times": {"this_property": ["Our DFT code, r²SCAN single point with density of states (6 atoms, 847 k-points, 4,693-point k-mesh for the density of states, spin-polarised): 1.9 min on 16 vCPUs (AMD EPYC)."]}}